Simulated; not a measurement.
{"formula": "YUSi2O8", "space_group": "I-4m2", "property": "magnetic ground state among collinear orders", "method": {"name": "r²SCAN+U (U = 1 eV on uranium)", "program": "our DFT code", "known_error": "On oxides and halides of Ce and uranium we have tested it on only two measured magnets, which are too few to give its error."}, "notes": ["The moments are spins alone, and a site's is that within a sphere whose radius is about 0.4 of its atom's shortest bond.", "The values with spin–orbit coupling rest on a further run, with no atom moved and the spins started along c. All the others leave it out. A small change in an actinide's spin doesn't show that the coupling matters little.", "The moments on uranium are the spins alone, without the orbital moment, which opposes the spin and is usually as large or larger. The real moments on uranium, and their order, may be quite different, or they may vanish.", "In our tests on UO₂, CeO₂ and CeF₃, the gap in r²SCAN+U was about 1 to 3 eV too narrow (against the measured gaps in Chen and Kaltsoyannis, J. Phys. Chem. C 126, 11426, 2022; Lukens et al., Chemical Science, 2023; and Itoh et al., Journal of Luminescence, 2009).", "With spin–orbit coupling a gap in r²SCAN+U is usually too narrow, so it needn't be nearer the real one than the gap without."], "caution": "Some of these results are doubtful; see the notes after them.", "values": {"magnetic_order": "antiferromagnetic", "kind_of_order_is_decided_in_this_method": false, "net_moment_μB_per_formula_unit": 0.0, "site_moments_μB": {"U": [0.9, -0.9]}, "with_spin_orbit": {"sizes_of_spin_moments_μB": {"U": 0.81}}, "without_it_on_the_same_k_points": {"sizes_of_spin_moments_μB": {"U": 0.9}}, "list_of_orders": [{"order": "spins opposed in half of the U–U pairs at 5.76 Å, all at 6.16 Å and all at 6.88 Å", "energy_meV_per_magnetic_atom": -0.5}, {"order": "the ground state's order (spins opposed in half of the U–U pairs at 5.76 Å, all at 6.16 Å and half at 6.88 Å)", "energy_meV_per_magnetic_atom": -0.3}, {"order": "spins opposed in half of the U–U pairs at 5.76 Å, none at 6.16 Å and all at 6.88 Å", "energy_meV_per_magnetic_atom": -0.3}, {"order": "parallel spins", "energy_meV_per_magnetic_atom": 0}, {"order": "spins opposed in all of the U–U pairs at 5.76 Å, none at 6.16 Å and none at 6.88 Å", "energy_meV_per_magnetic_atom": 0.1}]}, "structure": {"cell": {"a": 6.882, "c": 6.164}, "sites": [["Y", "2a", 0, 0, 0], ["U", "2c", 0, 0.5, 0.25], ["Si", "2b", 0, 0, 0.5], ["Si", "2d", 0, 0.5, 0.75], ["O", "8i", 0.1839, 0, 0.668], ["O", "8i", 0.3224, 0, 0.0759]], "relaxed_in": "r²SCAN+U (U = 1 eV on uranium)", "starting_structure": "a calculated one from the Alexandria database"}, "ground_state": {"method": "r²SCAN+U", "program": "our DFT code", "energy_above_hull_meV_per_atom": 10}, "repeats": [{"of": "relaxation and ground state", "report": ["VASP relaxed YUSi₂O₈ again in r²SCAN+U, from our DFT code's structure and magnetic order, with VASP's own PAW files. Our DFT code's values are in brackets.", "It has space group I-4m2, with a = 6.887 Å (6.882 Å), c = 6.164 Å (6.164 Å), and no atom shifted by more than 0.001 Å within the cell.", "Formation energy: −3.430 eV per atom (−3.445).", "Volume: 12.18 Å³ per atom (12.16).", "Gap: 1.71 eV (1.65).", "Largest site moment: 0.91 μB (0.90).", "VASP's U acts within its atomic spheres, on other orbitals than our DFT code's, so the codes differ more than they would without a U. VASP's fitted energies for U and O were matched to our DFT code's results, so the formation energies agree partly by construction.", "The repeat ended in the magnetic order that it was started in.", "VASP can't search for the lowest filling of the f orbitals, so it was started from the one that our DFT code found, and kept that. Started from free atoms instead, it finds another filling, with a gap of about 1.3 eV, 15 meV per atom higher."], "run_times": {"this_calculation": ["The learned potential PET-OMat, finite-difference Hessian to precondition DFT's relaxation (24 atoms): 11 s on 4 vCPUs (AMD EPYC).", "VASP, r²SCAN+U relaxation (24 atoms, 128 k-points, spin-polarised, 2 steps): 24 min on 32 vCPUs (AMD EPYC).", "VASP, r²SCAN+U single point (24 atoms, 128 k-points, spin-polarised): 34 min on 16 vCPUs (Intel Xeon).", "VASP, r²SCAN+U single point with band energies (24 atoms, 128 k-points, bands at 85 k-points, spin-polarised): 23 min on 32 vCPUs (AMD EPYC).", "Together these used 34 vCPU-hours."]}}], "notes_on_the_results": {"notes": ["By their coarse meshes of k-points, the list's energies can be several meV off.", "The lowest orders that were compared lie within 1 meV per magnetic atom of each other, so in this method the crystal would order only below about 10 K, if at all, unless other pairs of spins couple more strongly.", "The magnetic order is undecided, since the lowest states are too close to rank with confidence. One of them has a net moment of 1.0 μB per formula unit, and the values are for another. Spins are opposed in half of the U–U pairs at 5.76 Å and in all at 6.16 Å. The spins form alternating (101) layers, 4.6 Å apart.", "No state is clearly lower than this one, of those found from six collinear starts. The list's distances and energies, per U, are from rougher runs with fewer k-points, on the structure relaxed from parallel spins. With the full k-points, and relaxed only where that promised a gain, this state lies 0.3 meV per U below parallel spins. Relaxing this order promised next to no gain, so its structure is the one to which the parallel start relaxed. The gap depends on the order: in r²SCAN+U and on the same k-points, another state, with a net moment of 1.0 μB per formula unit, has a gap that is 0.15 eV narrower. The list leaves out the state without moments, which lies at +832.", "The electrons with a U may settle in several states, and this is the lowest that a search found in this cell."]}}